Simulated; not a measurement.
{"material": "amorphous Ti₇₁Nb₁₉Zn₁₀ oxide", "family": "optical oxide films and glasses", "design": {"base": "Ti", "second": "Zn", "second_percent": 10, "third": "Nb", "third_percent": 19, "fourth": null, "fourth_percent": 0}, "nominal_atomic_percent": {"Nb": 6.34, "O": 66.61, "Ti": 23.71, "Zn": 3.34}, "method": "One cell of this glass, which learned potentials quenched from the melt and DFT then relaxed. One cell's values scatter about the glass's. Springs kept the hot anions from pairing. So fast a quench leaves more disorder than a real glass has, and the composition may really crystallise or unmix. VASP then calculated the cells in r²SCAN+rVV10 at one k-point, without spin. A cell counts as relaxed if no force is over 0.15 eV/Å. A learned potential proposes how the ions follow a strain or a field, and directions in which it slides are pinned. That can leave one cell's modulus a fifth too high. The moduli are Voigt's averages, an upper bound. Neighbours are counted within 1.32 times the cation's usual distance to its three nearest anions, and their means are over the cations. The mean bond length averages each kind of bond's median. The formation energy is from the elements' crystals and molecules, whose runs had their own cutoff and k-meshes, with no correction. The electrons' responses are plain r²SCAN's. The spectrum is of independent electrons on a finer mesh, with the empty bands raised by HSE06's shift. Tauc's line is fitted where α is 30,000 to 200,000 per cm, and no gap is given where it ends well below the cells' lowest transitions. The index is at 633 nm, from ε∞ in a finite field, with that spectrum's dispersion.", "check_against_measurements": {"summary": "Against measurements on dense films and bulk glasses of oxides and oxynitrides, this method's mean error, and its root-mean-square error in a change, were: density 1% low and 5% (45 cases); Young's modulus 18% low and 21% (29 cases); index 1% high and 3% (34 cases); dielectric constant κ 3% low and 37% (76 cases); Tauc gap 13% low and 23% (31 cases, and 1 with no value). Over amorphous materials of all sorts, they were 1% high and 2% for 50 bond lengths, and 1% high and 13% for 53 coordination numbers. No formation energy or thermal conductivity was compared.", "properties": {"density": {"bar": "met", "least_change_taken_as_resolved": "12%"}, "Young's modulus": {"bar": "missed, with an error in a change of 21% (23% among films), against a bar of 11% and 64% for predicting no change", "least_change_taken_as_resolved": "26%"}, "refractive index": {"bar": "missed, with an error in a change of 4.1% among films, against a bar of 3.5% and 19% for predicting no change", "least_change_taken_as_resolved": "7%"}, "dielectric constant κ": {"bar": "missed, with an error in a change of 37% (45% among films), against a bar of 15% and 90% for predicting no change", "least_change_taken_as_resolved": "57%"}, "Tauc gap": {"bar": "missed, with an error in a change of 23%, against a bar of 9% and 39% for predicting no change", "least_change_taken_as_resolved": "26%"}, "mean bond length": {"bar": "missed, with an error in a change of 2.7% among films, against a bar of 2% and 22% for predicting no change", "least_change_taken_as_resolved": "4%"}, "mean coordination number": {"bar": "missed, with an error in a change of 13% (15% among films), against a bar of 10% and 69% for predicting no change", "least_change_taken_as_resolved": "17%"}}}, "atoms_in_the_cell": {"Nb": 6, "O": 66, "Ti": 24, "Zn": 3}, "density_g_per_cm3": 4.166, "youngs_modulus_gpa": 103.162, "mean_coordination": 5.576, "mean_bond_length_angstrom": 1.945, "formation_energy_ev_per_atom": -3.094, "static_dielectric_constant": 29.979, "refractive_index": 2.352, "tauc_gap_ev": 4.153, "bulk_modulus_gpa": 87.069, "shear_modulus_gpa": 39.601, "electronic_dielectric_constant": 5.206, "hse06_gap_between_levels_at_gamma_ev": 4.129, "failures": [], "structure_from_the_learned_potential": {"cubic_cell_side_angstrom": 10.591, "positions_angstrom": {"Nb": [[6.311, 9.433, 6.327], [8.188, 5.148, 7.18], [3.05, 2.603, 9.491], [7.017, 1.735, 10.092], [3.164, 7.865, 9.726], [0.157, 5.934, 5.014]], "O": [[0.961, 10.216, 7.521], [2.393, 2.604, 3.047], [9.319, 6.279, 8.157], [9.42, 1.205, 8.36], [8.086, 10.238, 3.024], [3.976, 3.386, 8.056], [7.644, 0.241, 6.422], [8.932, 3.623, 8.153], [0.515, 4.195, 4.335], [0.171, 4.724, 9.633], [4.437, 9.153, 10.203], [6.564, 3.936, 10.128], [7.461, 7.105, 10.073], [3.39, 0.703, 8.527], [3.238, 0.223, 3.689], [3.981, 5.007, 2.816], [9.987, 9.851, 5.177], [6.42, 8.751, 8.021], [4.982, 1.748, 10.19], [6.15, 5.608, 1.234], [4.625, 8.027, 5.596], [2.972, 3.768, 5.21], [0.576, 4.478, 6.874], [2.676, 1.263, 0.604], [0.172, 7.056, 0.843], [5.26, 10.586, 1.711], [1.862, 6.407, 9.124], [2.426, 9.166, 5.34], [9.086, 9.04, 8.042], [0.909, 7.037, 6.517], [2.323, 1.364, 5.919], [4.564, 6.472, 9.563], [6.547, 5.562, 7.887], [9.114, 8.794, 0.159], [2.663, 6.932, 0.809], [5.218, 2.08, 3.52], [3.059, 8.474, 7.792], [0.448, 3.023, 0.809], [0.951, 9.042, 2.351], [7.626, 3.51, 6.071], [5.886, 9.946, 4.145], [5.718, 7.521, 3.247], [2.828, 4.132, 10.521], [8.803, 5.08, 1.061], [1.312, 2.404, 8.876], [1.698, 9.063, 10.105], [4.679, 10.467, 6.427], [8.898, 5.823, 5.534], [1.389, 5.267, 2.097], [6.884, 2.105, 1.485], [7.462, 8.23, 5.326], [3.229, 8.171, 2.924], [8.25, 7.469, 2.461], [7.696, 1.869, 4.074], [8.674, 2.53, 10.531], [7.222, 10.502, 10.019], [2.199, 6.289, 4.36], [0.123, 0.433, 0.708], [5.065, 2.548, 5.835], [6.709, 1.97, 8.196], [9.782, 1.682, 5.897], [0.131, 1.105, 3.3], [3.483, 5.861, 6.895], [6.932, 4.293, 3.137], [5.52, 4.945, 5.039], [10.574, 7.057, 3.61]], "Ti": [[2.936, 7.458, 6.234], [7.856, 8.852, 9.329], [0.295, 9.234, 0.632], [4.267, 4.353, 6.33], [10.228, 2.932, 9.589], [6.493, 0.844, 2.849], [2.338, 4.474, 3.483], [2.695, 10.441, 7.03], [8.309, 2.05, 7.146], [4.204, 0.225, 0.319], [6.131, 5.77, 9.817], [6.426, 3.209, 4.64], [7.347, 4.083, 1.276], [8.902, 6.927, 0.914], [4.085, 9.126, 4.117], [9.244, 0.706, 4.229], [3.512, 1.853, 4.398], [1.508, 5.434, 0.244], [1.661, 7.236, 2.556], [5.579, 5.701, 3.068], [9.874, 10.347, 7.047], [1.091, 1.657, 1.662], [7.251, 8.529, 3.573], [0.52, 5.841, 7.996]], "Zn": [[4.973, 1.532, 7.51], [1.139, 9.943, 4.081], [0.886, 2.811, 5.872]]}}, "structure_relaxed_by_dft": {"cubic_cell_side_angstrom": 10.565, "positions_angstrom": {"Nb": [[6.297, 9.396, 6.283], [8.158, 5.137, 7.144], [3.007, 2.585, 9.497], [6.93, 1.672, 10.055], [3.294, 7.807, 9.719], [0.135, 5.944, 5.021]], "O": [[0.94, 10.161, 7.584], [2.344, 2.616, 3.078], [9.248, 6.295, 8.164], [9.404, 1.234, 8.361], [8.004, 10.212, 2.956], [4.001, 3.322, 8.047], [7.613, 0.243, 6.386], [8.874, 3.625, 8.164], [0.504, 4.207, 4.344], [0.198, 4.72, 9.595], [4.683, 9.058, 10.031], [6.53, 3.882, 10.079], [7.449, 7.095, 10.065], [3.354, 0.646, 8.56], [3.127, 0.242, 3.704], [3.977, 4.954, 2.827], [9.95, 9.834, 5.14], [6.431, 8.676, 7.95], [4.957, 1.602, 10.15], [6.147, 5.533, 1.207], [4.581, 7.97, 5.562], [2.974, 3.759, 5.234], [0.493, 4.517, 6.855], [2.661, 1.395, 0.592], [0.28, 7.076, 0.882], [5.089, 10.511, 1.662], [1.741, 6.595, 9.17], [2.386, 9.145, 5.383], [9.036, 9.031, 7.916], [0.868, 7.045, 6.515], [2.291, 1.353, 5.951], [4.555, 6.371, 9.52], [6.508, 5.516, 7.853], [9.292, 8.723, 10.538], [2.75, 6.892, 0.823], [5.143, 2.072, 3.496], [3.048, 8.438, 7.806], [0.416, 3.053, 0.82], [0.902, 9.064, 2.365], [7.618, 3.497, 6.049], [5.822, 9.89, 4.102], [5.735, 7.441, 3.182], [2.825, 4.177, 10.447], [8.804, 5.09, 1.013], [1.286, 2.437, 8.827], [2.221, 9.332, 10.473], [4.646, 10.421, 6.389], [8.843, 5.841, 5.505], [1.415, 5.268, 2.111], [6.797, 2.057, 1.475], [7.442, 8.218, 5.25], [3.189, 8.17, 2.952], [8.28, 7.506, 2.362], [7.61, 1.814, 4.064], [8.594, 2.562, 10.561], [7.285, 10.426, 10.01], [2.194, 6.282, 4.403], [0.173, 0.455, 0.666], [5.048, 2.517, 5.825], [6.688, 1.915, 8.162], [9.738, 1.663, 5.871], [0.066, 1.127, 3.254], [3.418, 5.808, 6.93], [6.954, 4.238, 3.106], [5.513, 4.908, 5.029], [10.545, 7.048, 3.584]], "Ti": [[2.911, 7.402, 6.224], [7.876, 8.808, 9.269], [0.464, 9.279, 0.61], [4.289, 4.339, 6.366], [10.139, 2.917, 9.564], [6.348, 0.794, 2.774], [2.334, 4.481, 3.523], [2.651, 10.367, 7.054], [8.284, 2.047, 7.122], [4.024, 0.035, 0.213], [6.158, 5.712, 9.808], [6.401, 3.166, 4.615], [7.396, 4.015, 1.241], [8.963, 6.937, 0.853], [4.012, 9.143, 4.147], [9.159, 0.693, 4.175], [3.477, 1.868, 4.435], [1.522, 5.451, 0.254], [1.63, 7.228, 2.558], [5.589, 5.631, 3.036], [9.851, 10.338, 6.994], [1.106, 1.729, 1.679], [7.219, 8.492, 3.497], [0.477, 5.873, 8.018]], "Zn": [[4.928, 1.491, 7.505], [1.135, 9.995, 4.086], [0.87, 2.82, 5.924]]}}, "run_times": ["melt and quench on the learned potential PET-MAD-S 1.6 (with VASP's single points, to correct its pressure), 6 runs (96 to 99 atoms): 5,757 to 5,937 s each on 4 vCPUs (AMD EPYC, Intel Xeon).", "r²SCAN+rVV10 relaxation in VASP, 6 runs (96 to 99 atoms): 673 to 10,641 s each on 16 vCPUs (AMD EPYC, Intel Xeon).", "r²SCAN response to a field in VASP, 4 runs (96 to 99 atoms): 1,346 to 3,009 s each on 16 vCPUs (AMD EPYC).", "r²SCAN+rVV10 force constants in VASP, 4 runs (96 to 99 atoms): 1,057 to 1,667 s each on 16 vCPUs (AMD EPYC, Intel Xeon).", "r²SCAN+rVV10 elastic constants in VASP, 6 runs (96 to 99 atoms): 2,626 to 6,649 s each on 16 vCPUs (AMD EPYC, Intel Xeon).", "HSE06 levels in VASP, 4 runs (96 to 99 atoms): 331 to 391 s each on 16 vCPUs (AMD EPYC, Intel Xeon).", "r²SCAN optical spectrum in VASP, 4 runs (96 to 99 atoms): 653 to 876 s each on 16 vCPUs (AMD EPYC)."]}